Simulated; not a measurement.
{"formula": "CdZnSe2", "space_group": "P-4m2", "property": "point defect", "of": {"defect": "interstitial H"}, "method": {"name": "r²SCAN+rVV10 supercell at one k-point, searched from several starting structures in PBEsol, corrected for its size, and set against HSE06's band edges", "program": "VASP 6.6.1, with our DFT code for the band edges and the permittivity, and pydefect 0.10.1 for the correction", "known_error": "Hydrogen's levels were 0.07 eV from measured ones on average in eight semiconductors; formation energies were 0.5 eV off for Schottky and Frenkel pairs, nearly all in halides, and a like calculation of neutral oxygen vacancies was 0.8 eV off."}, "notes": ["Charges from +1 to −1 were calculated, in a supercell of 48 atoms whose images lie 11.0 Å apart. There, at one mean-value k-point, away from Γ, VASP relaxed ten defect structures with PBEsol, and then, with r²SCAN+rVV10, the best at each charge that the defect held. A relaxation stops, often at its first step in the second functional, once it is predicted to gain under 4 meV more in the first or 8 meV in the second, and that gain is counted. One that runs out of steps may have up to 50 meV left. The size correction (after Kumagai and Oba) uses a static permittivity of 9.6 to 9.8 by axis.", "H₂ is taken as no richer than at 1000 K and 1 bar, and all else is at 0 K.", "Only its likeliest places were calculated, so a lower one may have been missed. Only the nearest neighbours are listed, so longer bonds may be left out.", "The remaining notes are on the crystal's structure and ground state.", "The gap in r²SCAN+rVV10 is typically 20 to 30% too narrow, by our tests."], "caution": "Some of these results are doubtful; see the notes after them.", "structure": {"cell": {"a": 4.125, "c": 5.939}, "sites": [["Cd", "1a", 0, 0, 0], ["Zn", "1c", 0.5, 0.5, 0.5], ["Se", "2g", 0, 0.5, 0.2739]], "relaxed_in": "r²SCAN+rVV10", "starting_structure": "a calculated one from the Materials Project"}, "values": {"host_band_gap_eV": 1.84, "stable_charges": [1, -1], "transition_levels": [{"charges": "+1/-1", "above_valence_band_eV": 1.46, "below_conduction_band_eV": 0.38}], "formation_energy_with_fermi_level_at_valence_band_top_eV": {"+1": 0.78, "-1": 3.7}, "formation_energy_with_fermi_level_in_mid_gap_eV": 1.7, "growth_for_these_energies": {"favours_the_defect": "most", "chemical_potentials_from_elements_at_0_K_eV": {"H": -0.71}, "in_equilibrium_with": ["H₂ gas at 1000 K and 1 bar"]}}, "ground_state": {"method": "r²SCAN+rVV10", "program": "our DFT code", "energy_above_hull_meV_per_atom": 14, "magnetic_order": "none"}, "notes_on_the_results": {"notes": ["Aligned by the mean electrostatic potential, HSE06's valence-band top lies 0.29 eV below r²SCAN+rVV10's, and its conduction-band bottom 0.26 eV above r²SCAN+rVV10's, whose gap is 1.29 eV with the supercell's settings. Unless it is said below, a deep level stays put while those edges move, so its depth changes by that edge's shift.", "The level (+1/−1) takes more than one electron at once (negative U), and there the charge 0 lies 0.35 eV higher with its electron self-trapped (and its self-interaction taken out).", "At a charge of +1, it has 1 Se at 1.48 Å, and one Zn atom has moved 0.7 Å away from it. At a charge of −1, it has 1 Zn at 1.66 Å, and one Zn atom has moved 1.0 Å towards it.", "These further numbers aren't settled. The distortion that traps the electron costs 0.96 eV, so that its light would peak at 0.86 eV.", "With the Fermi level at the valence-band top, the formation energy is 2.59 eV at a charge of 0. By these runs that charge is never stable.", "The remaining notes are on the crystal's structure and ground state.", "Another structure of this formula, one built by analogy in space group I-42d, lies 10 meV per atom below the crystal."]}, "run_times": {"this_property": ["Our DFT code, r²SCAN single point, 2 runs (4 atoms): 8 s (96 k-points) and 8 s (392 k-points) on 4 vCPUs (AMD EPYC).", "Our DFT code, r²SCAN single point with band energies, 3 runs (4 atoms): from 6 s (96 k-points, bands at 3 k-points) to 13 s (245 k-points, bands at 4 k-points) on 4 vCPUs, summing to 28 s.", "Our DFT code, HSE06 single point (4 atoms, 245 k-points): 20 s on 16 vCPUs (AMD EPYC).", "Our DFT code, r²SCAN DFPT Γ-point phonons, permittivity and Born charges with their ground state (4 atoms, 216 k-points, 1,000-point k-mesh for the density and further k-points of its own for the field's response): 3.3 min on 4 vCPUs (Intel Xeon).", "pydefect, finite-size charge corrections, 14 runs: 2 to 3 s each on 4 vCPUs (AMD EPYC), summing to 34 s.", "Its runs, timed or not, include those on the perfect crystal, and any on an element, but not those behind its hull of competing phases."]}}